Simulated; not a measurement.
{"formula": "K3Cr2VTe6", "space_group": "C2/m", "property": "band gap", "method": {"name": "HSE06, without phonons or spin–orbit coupling", "program": "dft", "known_error": "In our tests on 44 magnetic insulators of 3d metals, HSE06 missed the measured gap, mostly an edge of absorption, by 0.7 eV on average, and was usually too wide."}, "notes": ["The least direct gap is taken within one spin.", "Spin–orbit coupling, which is left out, may narrow or close this gap.", "In our tests on 257 tellurides, it took 0.2 eV off the gap in the median, and up to 0.6.", "HSE06 can open a false gap in a magnetic chalcogenide, pnictide or intermetallic compound of V, Cr, Fe, Co or Ni that is really a metal, or make a real gap far too wide: in one of our tests three times the measured one.", "HSE06 with spin–orbit coupling isn't set up here for magnets.", "Coordinates of k are in the reciprocal axes of the conventional cell.", "The remaining notes are on the crystal's structure and ground state.", "r²SCAN+rVV10 can give a metal moments that are too large, or that the real one lacks, and can choose the wrong order."], "caution": "The crystal's structure or ground state is in some doubt; see the notes after the results.", "values": {"band_gap_eV": 0.56, "gap_type": "indirect", "valence_top_at": "Γ", "conduction_bottom_at": "zone-boundary point k = (0, 1, 0)", "least_direct_gap_eV": 0.64, "least_direct_gap_at": "Γ", "band_gap_with_spin_orbit_eV": null}, "structure": {"cell": {"a": 7.17, "b": 12.241, "c": 8.294, "beta": 106.33}, "sites": [["K", "2a", 0, 0, 0], ["K", "4g", 0, 0.3346, 0], ["Cr", "4h", 0, 0.1667, 0.5], ["V", "2d", 0, 0.5, 0.5], ["Te", "4i", 0.2246, 0, 0.6849], ["Te", "8j", 0.2309, 0.3327, 0.6853]], "relaxed_in": "r²SCAN+rVV10", "starting_structure": "a calculated one from the Alexandria database"}, "ground_state": {"method": "r²SCAN+rVV10", "program": "dft", "energy_above_hull_meV_per_atom": 4, "band_gap_eV": 0.0, "band_gap_with_spin_orbit_eV": 0.0, "magnetic_order": "ferromagnetic", "kind_of_order_is_decided_in_this_method": false}, "notes_on_the_results": {"notes": ["Both edges belong to the majority spin.", "The structure was relaxed as a metal's, since r²SCAN+rVV10 leaves it no gap.", "The remaining notes are on the crystal's structure and ground state.", "The magnetic order is undecided, since the lowest states are too close to rank with confidence.", "The ground state's Fermi level lies about 0.3 eV below a gap of about 0.5 eV, with 1 hole between them for every 12 atoms.", "Spin–orbit coupling takes the ground state's density of states at the Fermi level from 0.22 to 0.30 per eV per atom."]}, "run_times": {"this_property": ["HSE06 single point with band energies, 2 runs (12 atoms, 48 k-points, spin-polarised): 82 s (bands at 5 k-points) and 3.5 min (bands at 8 k-points) on 16 vCPUs.", "HSE06 single point with band energies (12 atoms, 48 k-points, bands at 8 k-points, spin-polarised): 92 s on 32 vCPUs (Intel Xeon).", "PBEsol+U single point, 6 runs (12 atoms, 8 k-points, spin-polarised): 16 to 24 s each on 4 vCPUs (Intel Xeon), summing to 2.0 min.", "PBEsol+U search for the lowest filling of the orbitals (12 atoms, 8 k-points, spin-polarised, light settings): 3.2 min on 4 vCPUs (Intel Xeon).", "Together these used 2.5 vCPU-hours."]}}